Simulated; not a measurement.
{"formula": "CrNi3As4", "space_group": "P2/m", "property": "altermagnetism and spin splitting", "method": {"name": "r²SCAN", "program": "dft", "known_error": "Its classing of a given order agreed with a second analysis for all 137 antiferromagnets in our tests, so it is as sure as the calculated order and structure."}, "notes": ["These values belong to the calculated collinear order, which may well not be the real one, and another order would have others.", "In the calculated order, spins are opposed in half of the Cr–Cr pairs at 3.60 Å and in all at 5.19 Å. The real crystal's pattern can be another.", "The remaining notes are on the crystal's structure and ground state.", "r²SCAN puts the magnetic metals Cr, Fe and Co too low in energy beside many of their compounds, so one that has been made can seem unstable, most of all where that element is among its competing phases.", "r²SCAN can give a metal moments that are too large, or that the real one lacks, and can choose the wrong order."], "caution": "The crystal's structure or ground state is in some doubt; see the notes after the results.", "structure": {"cell": {"a": 5.19, "b": 3.602, "c": 6.295, "beta": 90.04}, "sites": [["Cr", "1a", 0, 0, 0], ["Ni", "1d", 0.5, 0, 0], ["Ni", "1f", 0, 0.5, 0.5], ["Ni", "1h", 0.5, 0.5, 0.5], ["As", "2m", 0.2538, 0, 0.3405], ["As", "2n", 0.273, 0.5, 0.828]], "relaxed_in": "r²SCAN", "starting_structure": "a calculated one, made by putting other elements into a structure from the Materials Project or the Crystallography Open Database and relaxing it with the learned potential PET-OMat"}, "values": {"is_altermagnet": false, "largest_spin_moment_within_a_sphere_μB": 2.78}, "ground_state": {"method": "r²SCAN", "program": "dft", "energy_above_hull_meV_per_atom": 43, "magnetic_order": "antiferromagnetic"}, "notes_on_the_results": {"notes": ["It isn't an altermagnet, since a translation takes one spin's atoms to the other's, which makes the two spins' bands the same at every k-point. None of the orders that were searched is one.", "The remaining notes are on the crystal's structure and ground state.", "The crystal's relaxation began in space group Pm with 8 atoms in the primitive cell, and ended within 0.03 Å of the higher symmetry of space group P2/m.", "In its magnetic order, a distortion shifts atoms by up to 0.04 Å, which is averaged out in the structure that is given."]}}